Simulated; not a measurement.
{"formula": "NaInO2", "space_group": "R-3m", "property": "relaxed structure and ground state", "method": {"name": "vdW-DF3-opt2", "program": "VASP 6.6.1", "in_general": "The crystal is relaxed with density functional theory in VASP, a plane-wave PAW code, using vdW-DF3-opt2, a nonlocal van der Waals functional, with spin. DFT starts from a learned potential's guess (PET-MAD or PET-OMat) where that lies near the starting structure, and from the starting structure too where the guess goes far. A few collinear magnetic orders are tried wherever a moment survives, and the relaxation keeps the starting symmetry unless such an order lowers it. All this is at 0 K, for perfectly ordered crystals, without zero-point energy, spin–orbit coupling or a Hubbard U. VASP gives the energies, forces and stresses, and our own optimiser moves the atoms and the cell, with the stress corrected for the finite cutoff."}, "structure": {"cell": {"a": 3.255, "c": 16.35}, "sites": [["Na", "3a", 0, 0, 0], ["In", "3b", 0, 0, 0.5], ["O", "6c", 0, 0, 0.2387]], "relaxed_in": "vdW-DF3-opt2", "starting_structure": "a calculated one from the Materials Project", "before_relaxation": {"space_group": "R-3m", "cell": {"a": 3.246, "c": 16.278}, "sites": [["Na", "3a", 0, 0, 0], ["In", "3b", 0, 0, 0.5], ["O", "6c", 0, 0, 0.2384]]}}, "values": {"volume_Å3_per_atom": 12.5, "density_g_per_cm3": 5.64, "formation_energy_eV_per_atom": -1.8, "band_gap_eV": 2.0, "least_direct_gap_eV": 2.08, "magnetic_order": "none"}, "notes_on_the_results": {"notes": ["Relaxed NaInO₂: space group R-3m, 4 atoms in the primitive cell, 12.50 Å³ per atom, 5.64 g/cm³", "Neighbours: Na has 6 O at 2.43 Å [NaO₆ octahedron, angles 84 to 96°]. In has 6 O at 2.22 Å [InO₆ octahedron, angles 86 to 94°]. O has 3 In at 2.22 Å and 3 Na at 2.43 Å. The shortest Na–Na distance is 3.26 Å, In–In 3.26 Å and Na–In 3.31 Å.", "Formation energy: −1.800 eV per atom, from bcc Na (space group Im-3m), tetragonal In (space group I4/mmm) and O₂ molecules.", "Magnetism: no moments survive from a start with parallel spins.", "Band gap (vdW-DF3-opt2): 2.00 eV, indirect, from the zone-boundary point k = (0, 0, 1.5) to Γ. The least direct gap is 2.08 eV, at Γ. Here k is in the reciprocal axes of the conventional cell."]}, "run_times": {"this_calculation": ["VASP, vdW-DF3-opt2 single point, 2 runs (4 atoms): 23 s (500 k-points) and 26 s (108 k-points, spin-polarised, light settings) on 16 vCPUs (AMD EPYC).", "The learned potential PET-OMat, finite-difference Hessian to precondition DFT's relaxation (4 atoms): 11 s on 4 vCPUs (Intel Xeon).", "VASP, vdW-DF3-opt2 relaxation (4 atoms, 108 k-points, 3 steps): 44 s on 16 vCPUs (AMD EPYC).", "VASP, vdW-DF3-opt2 single point with band energies (4 atoms, 196 k-points, bands at 169 k-points): 38 s on 16 vCPUs (Intel Xeon).", "Together these used 36 vCPU-minutes."]}}